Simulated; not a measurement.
{"formula": "BiMgO(AsO4)", "space_group": "P-1", "property": "Seebeck coefficient against doping and temperature", "of": {"carriers": "holes"}, "method": {"name": "Boltzmann equation at a constant relaxation time, on HSE06's bands with spin–orbit coupling, as our own script fitted them to its levels and r²SCAN's", "program": "The DFT code and BoltzTraP2 26.3.1", "known_error": "In our only tests with gaps over 1 eV in r²SCAN, on three oxides and TiCoSb, whose gaps reach 2.2 eV, it fell short of all 14 measured coefficients, typically by a third."}, "notes": ["BoltzTraP2 interpolated the bands from 368 k-points that symmetry leaves distinct, and misses further points near the edges by about 1 meV.", "Each mass is that of one parabolic band with as many holes and the same conductivity or Seebeck coefficient.", "The values without an axis are for grains of all orientations side by side. In so low a symmetry the axes are the conductivity's principal ones, which are found anew at each doping and temperature.", "While one sign of carrier conducts, the coefficient depends on how the relaxation time changes with energy, and not on its length. The second set of values has scattering in proportion to the density of states, which in doped crystals missed measurements by more, nearly always falling short, and sometimes had the wrong sign.", "The highest power factor is sought among the dopings of 10¹⁷ to 10²¹ per cm³ that give the coefficient the carriers' own sign, and leave the Fermi level within 0.5 eV of the gap.", "Doping only moves the Fermi level in the static crystal's bands, which is crude at 10²¹ per cm³. Phonon drag and polarons are left out, and whether the crystal can be so doped or so heated isn't calculated.", "The remaining notes are on the crystal's structure and ground state.", "With spin–orbit coupling a gap in r²SCAN is usually too narrow, so it needn't be nearer the real one than the gap without."], "values": {"net_doping_per_cm3": [1e+18, 1e+19, 1e+20, 1e+21], "seebeck_coefficient_microvolt_per_K": {"300 K": [638, 440, 248, 92], "600 K": [724, 526, 329, 141], "900 K": [758, 560, 362, 165]}, "seebeck_coefficient_with_scattering_by_density_of_states_microvolt_per_K": {"300 K": [569, 372, 183, 48], "600 K": [671, 473, 278, 111], "900 K": [728, 530, 333, 151]}, "seebeck_coefficient_by_axis_microvolt_per_K": {"best conducting": {"300 K": [645, 447, 256, 100], "600 K": [732, 534, 336, 146], "900 K": [763, 564, 366, 167]}, "second": {"300 K": [619, 421, 227, 63], "600 K": [698, 500, 303, 122], "900 K": [746, 548, 351, 165]}, "third": {"300 K": [629, 432, 239, 76], "600 K": [711, 513, 315, 124], "900 K": [745, 546, 348, 147]}}, "conductivity_over_relaxation_time_1e18_per_ohm_m_s": {"300 K": [0.017, 0.17, 1.6, 13], "600 K": [0.013, 0.13, 1.3, 11], "900 K": [0.011, 0.11, 1.1, 9.5]}, "conductivity_over_relaxation_time_by_axis_1e18_per_ohm_m_s": {"best conducting": {"300 K": [0.034, 0.34, 3.4, 30], "600 K": [0.029, 0.29, 2.8, 26], "900 K": [0.024, 0.24, 2.4, 22]}, "second": {"300 K": [0.0095, 0.095, 0.91, 5.7], "600 K": [0.0061, 0.061, 0.59, 4.4], "900 K": [0.0045, 0.045, 0.44, 3.7]}, "third": {"300 K": [0.0067, 0.067, 0.65, 4.7], "600 K": [0.0048, 0.048, 0.47, 3.7], "900 K": [0.0037, 0.037, 0.36, 3.0]}}, "fermi_level_below_the_valence_band_top_eV": {"300 K": [-0.13, -0.07, 0.0, 0.1], "600 K": [-0.32, -0.2, -0.08, 0.07], "900 K": [-0.53, -0.35, -0.17, 0.03]}, "conductivity_mass_in_electron_masses": {"300 K": [1.7, 1.7, 1.7, 2.1], "600 K": [2.1, 2.1, 2.2, 2.5], "900 K": [2.6, 2.6, 2.6, 3.0]}, "seebeck_mass_in_electron_masses": {"300 K": [3.1, 3.1, 3.1, 3.3], "600 K": [3.0, 3.0, 3.0, 2.8], "900 K": [2.6, 2.6, 2.6, 2.3]}, "highest_power_factor_over_relaxation_time_1e10_W_per_m_K2_s": {"300 K": 13, "600 K": 23, "900 K": 26}, "doping_at_that_power_factor_per_cm3": {"300 K": 4e+20, "600 K": 6e+20, "900 K": 8e+20}, "seebeck_coefficient_at_that_power_factor_microvolt_per_K": {"300 K": 142, "600 K": 177, "900 K": 188}, "gap_of_these_bands_eV": 4.55}, "structure": {"cell": {"a": 5.29, "b": 6.764, "c": 6.868, "alpha": 110.81, "beta": 107.95, "gamma": 95.86}, "sites": [["Bi", "2i", 0.0921, 0.2609, 0.0321], ["Mg", "2i", 0.331, 0.8656, 0.7295], ["As", "2i", 0.3425, 0.3161, 0.6127], ["O", "2i", 0.0814, 0.2751, 0.3742], ["O", "2i", 0.234, 0.1549, 0.7258], ["O", "2i", 0.2688, 0.9998, 0.0477], ["O", "2i", 0.3721, 0.7394, 0.4277], ["O", "2i", 0.4181, 0.5832, 0.7921]], "relaxed_in": "r²SCAN", "starting_structure": "a guess, made by putting other elements into another crystal's structure, and relaxing or resizing it with learned potentials"}, "ground_state": {"method": "r²SCAN", "program": "dft", "energy_above_hull_meV_per_atom": 0, "magnetic_order": "none"}, "notes_on_the_results": {"notes": ["The bands are r²SCAN's, corrected by a fit to HSE06's own levels at 44 k-points. Near the edges the fit misses a point that is left out of it by about 4 meV, on average.", "The bands have a gap of 4.55 eV, against a gap of 3.79 eV in r²SCAN with spin–orbit coupling.", "Within 0.3 eV of their top, the valence bands have maxima at a point near k = (−0.26, 0.08, 0.27) (2 valleys). Here k is in the reciprocal axes of the conventional cell. Valleys with a barrier of under 15 meV between them count as one.", "The remaining notes are on the crystal's structure and ground state.", "Without spin–orbit coupling, a wide gap in r²SCAN of an oxide of Bi is typically within about 10% of the measured edge of absorption."]}, "run_times": {"this_property": ["r²SCAN+SOC single point with band energies, 6 runs (16 atoms, 48 k-points): from 15 s (bands at 14 k-points) to 43 s (bands at 101 k-points) on 16 vCPUs, summing to 3.6 min.", "Gaussian-process model of a hybrid's correction to the bands, 3 runs: 2 s each on 4 vCPUs (Intel Xeon), summing to 6 s.", "HSE06+SOC single point with band energies, 2 runs (16 atoms, 24 k-points, light settings): 1.7 min (bands at 12 k-points) and 2.4 min (bands at 18 k-points) on 16 vCPUs (AMD EPYC).", "BoltzTraP2, band interpolation and Boltzmann transport (16 atoms, 8 bands, 368 irreducible k-points): 4 s on 4 vCPUs (AMD EPYC).", "BoltzTraP2, band interpolation and search for valleys (16 atoms, 8 bands, 368 irreducible k-points): 2 s on 4 vCPUs (AMD EPYC).", "Together these used 2.1 vCPU-hours."]}}